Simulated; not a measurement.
{"formula": "CaMg4Ga", "space_group": "Pmma", "property": "electric field gradients and quadrupole couplings", "method": {"name": "r²SCAN", "program": "dft", "known_error": "In our tests on 74 crystals, 83 quadrupole couplings of various elements lay typically 10% from the measured ones, and within 25% four times in five, though small ones can be far off."}, "notes": ["The gradients are for atoms at rest. Vzz is the tensor's principal value of largest size. A coupling is the size of eQVzz/h, for the isotope's tabulated quadrupole moment Q (Stone, IAEA, INDC(NDS)-0833, 2021). A site's number counts its element's sites in the structure's order."], "caution": "Some of these results are doubtful; see the notes after them.", "values": {"sites": {"Ca": {"Vzz_1e21_V_per_m2": 1.61, "asymmetry": 0.63, "isotope": "43Ca", "quadrupole_coupling_size_MHz": 1.59, "highest_NQR_line_MHz": 0.326}, "Mg1": {"Vzz_1e21_V_per_m2": -1.43, "asymmetry": 0.47, "isotope": "25Mg", "quadrupole_coupling_size_MHz": 6.89, "highest_NQR_line_MHz": 1.99}, "Mg2": {"Vzz_1e21_V_per_m2": 0.32, "asymmetry": 0.64, "isotope": "25Mg", "quadrupole_coupling_size_MHz": 1.54, "highest_NQR_line_MHz": 0.433}, "Mg3": {"Vzz_1e21_V_per_m2": -0.4, "asymmetry": 0.44, "isotope": "25Mg", "quadrupole_coupling_size_MHz": 1.94, "highest_NQR_line_MHz": 0.561}, "Ga": {"Vzz_1e21_V_per_m2": -4.44, "asymmetry": 0.08, "Vzz_axis": "along b", "isotope": "69Ga", "quadrupole_coupling_size_MHz": 18.4, "highest_NQR_line_MHz": 9.19}}}, "structure": {"cell": {"a": 8.489, "b": 4.423, "c": 7.752}, "sites": [["Ca", "2e", 0.25, 0, 0.3909], ["Mg", "2a", 0, 0, 0], ["Mg", "2f", 0.25, 0.5, 0.0436], ["Mg", "4j", 0.0609, 0.5, 0.6953], ["Ga", "2e", 0.25, 0, 0.7848]], "relaxed_in": "r²SCAN", "starting_structure": "a calculated one from the Alexandria database"}, "ground_state": {"method": "r²SCAN", "program": "dft", "energy_above_hull_meV_per_atom": 36, "magnetic_order": "none"}, "notes_on_the_results": {"notes": ["By Löwdin's projections, Ga's p orbital along the axis of Vzz holds 1.40 electrons, and the two across it 1.24 each on average. These counts move charge from anions to cations, so they compare only between sites with like neighbours, and to about 0.03 electron. In our tests an imbalance of under 0.2 electron followed the gradient poorly.", "At Ca, Mg1, Mg2 and Mg3, a coarser mesh of k-points may change the gradient by up to a quarter, or by 0.04 × 10²¹ V/m² where it is small."]}, "run_times": {"this_property": ["r²SCAN single point with electric field gradients, 2 runs (12 atoms): 8 s (320 k-points) and 14 s (660 k-points) on 16 vCPUs (AMD EPYC).", "r²SCAN single point (12 atoms, 320 k-points): 11 s on 16 vCPUs (AMD EPYC).", "Together these used 8.8 vCPU-minutes."]}}